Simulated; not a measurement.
{"formula": "Ba3(PO4)2", "space_group": "R-3m", "property": "point defect", "of": {"defect": "F on O's site", "site": ["O", "6c", 0, 0, 0.3345]}, "method": {"name": "HSE06 supercell at one k-point, with the atoms held where r²SCAN left them after a search in PBEsol, and corrected for its size", "program": "VASP 6.6.1, with our DFT code for the band gap and the permittivities, and pydefect 0.10.1 for the correction", "known_error": "Twenty donors' levels were 0.13 eV from measured ones on average, but the eight deeper than 0.1 eV were 0.3 off and the worst 1.2."}, "notes": ["Charges from +1 to −1 were calculated, in a supercell of 52 atoms whose images lie 9.6 Å apart. There, at one mean-value k-point, away from Γ, VASP relaxed twelve defect structures with PBEsol, and then, with r²SCAN, the best at each charge that the defect held. A relaxation stops, often at its first step in the second functional, once it is predicted to gain under 4 meV more in the first or 8 meV in the second, and that gain is counted. One that runs out of steps may have up to 50 meV left. The size correction (after Kumagai and Oba) uses a static permittivity of 9.8 to 15.7 by axis. Of two sites it is on the one that is lowest at a charge of +1, by 0.33 eV in PBEsol. Its other charges were started only there, and on another site its levels may differ.", "Only the nearest neighbours are listed, so longer bonds may be left out.", "The remaining notes are on the crystal's structure and ground state.", "The gap in r²SCAN is typically 20 to 30% too narrow, by our tests."], "caution": "Some of these results are doubtful; see the notes after them.", "structure": {"cell": {"a": 5.613, "c": 21.063}, "sites": [["Ba", "3a", 0, 0, 0], ["Ba", "6c", 0, 0, 0.2088], ["P", "6c", 0, 0, 0.4075], ["O", "6c", 0, 0, 0.3345], ["O", "18h", 0.1501, 0.8499, 0.5674]], "relaxed_in": "r²SCAN", "starting_structure": "a measured one from the Crystallography Open Database"}, "values": {"host_band_gap_eV": 7.0, "stable_charges": [1, -1], "transition_levels": [{"charges": "+1/-1", "above_valence_band_eV": 4.76, "below_conduction_band_eV": 2.24}]}, "ground_state": {"method": "r²SCAN", "program": "our DFT code", "energy_above_hull_meV_per_atom": 0, "magnetic_order": "none"}, "notes_on_the_results": {"notes": ["VASP then ran HSE06 on three of the defect's structures and on the perfect cell, with the atoms held. Those are the states that were stable in r²SCAN or might become so, and the hybrid hasn't tested any other charge. The valence-band top is the perfect cell's highest level, moved by r²SCAN's step from its k-point to the true top, and the gap of 7.0 eV is HSE06's by our DFT code.", "As the Fermi level rises through the gap, the defect's charge goes from +1 to −1. (+1/−1) lies 4.76 eV above the valence-band top and 2.24 eV below the conduction-band bottom. It takes more than one electron at once (negative U), and there the charge 0 lies 0.70 eV higher.", "Counting from the valence-band top, the study from r²SCAN's energies, in the same gap, has (+1/−1) at 4.71 eV.", "At a charge of +1, it has 1 P at 1.63 Å, where O had 1 P at 1.54 Å. At a charge of −1, it has 3 Ba at 2.43 to 2.75 Å, 2 P at 2.55 to 2.62 Å and 3 O at 2.58 to 2.65 Å, where O had 1 P at 1.54 Å, and lies 1.2 Å off the site.", "HSE06 often makes so wide a gap too narrow, by a few tenths of an eV or, in the widest, by over 2 eV, so levels may lie further from one edge or both than is given, and one just inside the true gap may be missed."]}, "run_times": {"this_property": ["Our DFT code, r²SCAN single point (13 atoms, 4×4×4 k-mesh): 9 s on 4 vCPUs (AMD EPYC).", "Our DFT code, HSE06 single point with band energies (13 atoms, 36 k-points, bands at 4 k-points): 43 s on 16 vCPUs (AMD EPYC).", "Our DFT code, r²SCAN single point with band energies (13 atoms, 108 k-points, bands at 4 k-points): 7 s on 4 vCPUs (AMD EPYC).", "Our DFT code, r²SCAN DFPT Γ-point phonons, permittivity and Born charges with their ground state (13 atoms, 4×4×4 k-mesh, further k-points of its own for the field's response): 19 s on 16 vCPUs (AMD EPYC).", "pydefect, finite-size charge corrections, 13 runs: 2 to 3 s each on 4 vCPUs, summing to 29 s.", "Its runs, timed or not, include those on the perfect crystal, and the semilocal search for the defect's structures."]}}